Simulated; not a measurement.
{"formula": "SrCa7Mn7TiO23", "space_group": "P1", "property": "electric field gradients and quadrupole couplings", "method": {"name": "r²SCAN+U (U = 1.7 eV on Mn and 1.4 eV on Ti)", "program": "dft", "known_error": "In our tests on 74 crystals, none a known magnet or with a U, 83 quadrupole couplings lay typically 10% from the measured ones, but small ones can be far off, and in four salts with nearly degenerate d orbitals Fe's Mössbauer splittings were mostly 1.6 to 3 times too large."}, "notes": ["The gradients are those of the magnetic state, whose order, uneven filling of the orbitals or slight distortion can give a site a gradient or an asymmetry that the structure's symmetry forbids. An NQR line leaves out the hyperfine field of that order, which would split it.", "The remaining notes are on the crystal's structure and ground state.", "r²SCAN+U can choose the wrong magnetic order, or give one to a crystal that really has none."], "caution": "Some of these results are doubtful; see the notes after them.", "values": {"sites": null}, "structure": {"cell": {"a": 7.507, "b": 7.543, "c": 7.571, "alpha": 89.95, "beta": 89.96, "gamma": 89.52}, "sites": [["Sr", "1a", 0, 0, 0], ["Ca", "1a", 0.0164, 0.5156, 0.4902], ["Ca", "1a", 0.0229, 0.027, 0.4962], ["Ca", "1a", 0.4955, 0.4844, 0.0005], ["Ca", "1a", 0.5163, 0.0015, 0.0007], ["Ca", "1a", 0.5253, 0.0346, 0.4964], ["Ca", "1a", 0.5498, 0.5076, 0.4955], ["Ca", "1a", 0.9876, 0.4733, 0.9983], ["Mn", "1a", 0.2613, 0.2579, 0.7512], ["Mn", "1a", 0.2612, 0.2594, 0.2476], ["Mn", "1a", 0.2641, 0.7529, 0.2518], ["Mn", "1a", 0.7594, 0.7565, 0.2469], ["Mn", "1a", 0.7595, 0.2567, 0.249], ["Mn", "1a", 0.7598, 0.2568, 0.7469], ["Mn", "1a", 0.7619, 0.7561, 0.7498], ["Ti", "1a", 0.2704, 0.7459, 0.7246], ["O", "1a", 0.0101, 0.2299, 0.2238], ["O", "1a", 0.0107, 0.2283, 0.775], ["O", "1a", 0.0119, 0.7876, 0.7147], ["O", "1a", 0.0116, 0.7894, 0.2885], ["O", "1a", 0.2247, 0.2834, 0.4996], ["O", "1a", 0.2246, 0.5091, 0.1981], ["O", "1a", 0.2281, 0.508, 0.8005], ["O", "1a", 0.2916, 0.0042, 0.7286], ["O", "1a", 0.2939, 0.0046, 0.2748], ["O", "1a", 0.2974, 0.2226, 0.9991], ["O", "1a", 0.3039, 0.6961, 0.5025], ["O", "1a", 0.5092, 0.293, 0.2799], ["O", "1a", 0.5092, 0.2937, 0.7158], ["O", "1a", 0.5093, 0.7276, 0.191], ["O", "1a", 0.5111, 0.7273, 0.8018], ["O", "1a", 0.7098, 0.7807, 0.4982], ["O", "1a", 0.7256, 0.0065, 0.7765], ["O", "1a", 0.7266, 0.0072, 0.2209], ["O", "1a", 0.7333, 0.2848, 0.998], ["O", "1a", 0.7828, 0.2237, 0.498], ["O", "1a", 0.7915, 0.507, 0.2798], ["O", "1a", 0.7947, 0.5072, 0.713], ["O", "1a", 0.8115, 0.7278, 0.9983]], "relaxed_in": "r²SCAN+U (U = 1.7 eV on Mn and 1.4 eV on Ti)", "starting_structure": "a calculated one from the Materials Project"}, "ground_state": {"method": "r²SCAN+U", "program": "dft", "energy_above_hull_meV_per_atom": 46, "magnetic_order": "ferromagnetic", "kind_of_order_is_decided_in_this_method": false}, "notes_on_the_results": {"notes": ["The gradients are for atoms at rest. Vzz is the tensor's principal value of largest size, in 10²¹ V/m², and η its asymmetry. C_Q is the size of eQVzz/h, for ⁵⁵Mn, which has spin 5/2 and Q = +330 mb (Stone, IAEA, INDC(NDS)-0833, 2021). A site's number counts its element's sites in the structure's order. None is given as a value, since a gradient at Mn didn't settle.", "At Mn1, Vzz = +2.75 towards a neighbouring O and η = 0.28, so ⁵⁵Mn has C_Q = 21.9 MHz and its highest NQR line at 6.48 MHz. A coarser mesh of k-points changes it by 10%.", "The gradient at Mn2 didn't settle, since its Vzz of about +1.58 changes by 0.52 on a coarser mesh of k-points.", "At Mn3, Vzz = +1.01 at 68° to its shortest bond (to O) and η = 0.24, so ⁵⁵Mn has C_Q = 8.09 MHz and its highest NQR line at 2.40 MHz. A coarser mesh of k-points changes it by 13%.", "The gradient at Mn4 didn't settle, since its Vzz of about −1.72 changes by 0.53 on a coarser mesh of k-points.", "The gradient at Mn5 didn't settle, since its Vzz of about −0.22 changes by 0.85 on a coarser mesh of k-points.", "The gradient at Mn6 didn't settle, since its Vzz of about −0.41 changes by 0.66 on a coarser mesh of k-points.", "At Mn7, Vzz = −1.82 towards a neighbouring O and η = 0.58, so ⁵⁵Mn has C_Q = 14.5 MHz and its highest NQR line at 4.11 MHz. A coarser mesh of k-points changes it by 17%.", "By Löwdin's projections, Mn1's d orbitals hold 4.97 electrons, and dxy + dx²−y² − (dxz + dyz)/2 − dz² is +0.08, with z along the axis of Vzz; Mn3's d orbitals hold 5.08 electrons, and dxy + dx²−y² − (dxz + dyz)/2 − dz² is −0.19, with z along the axis of Vzz; Mn7's d orbitals hold 4.97 electrons, and dxy + dx²−y² − (dxz + dyz)/2 − dz² is −0.06, with z along the axis of Vzz. These counts move charge from anions to cations, so they compare only between sites with like neighbours, and to about 0.03 electron. A positive imbalance makes Vzz more positive, but uneven p orbitals, which aren't counted, often outweigh it.", "Vzz at other sites: Sr +12.2, Ca1 −2.20 (with η = 0.84, so of unsure sign), Ca2 −2.34, Ca3 −2.44, Ca4 +2.95, Ca5 −1.35, Ca6 −1.74, Ca7 −1.94, Ti +6.73, O1 +10.8, O2 +11.0, O3 +6.87, O4 +9.63, O5 +11.0, O6 +9.88, O7 +7.20, O8 +6.35, O9 +9.44, O10 +11.0, O11 +2.90, O12 +10.5, O13 +10.5, O14 +9.83, O15 +6.82, O16 +10.8, O17 +10.9, O18 +10.8, O19 +10.7, O20 +10.8, O21 +10.7, O22 +10.7, O23 +10.9.", "At another element's site that isn't called unsure, a coarser mesh of k-points may change the gradient by up to a quarter, or by 0.04 × 10²¹ V/m² where it is small.", "The remaining notes are on the crystal's structure and ground state.", "The crystal's relaxation began in space group Cm with 39 atoms in the primitive cell, and didn't keep that symmetry.", "The magnetic order is undecided, since the lowest states are too close to rank with confidence.", "The electrons with a U may settle in several states, and this is the lowest that a search found in this cell.", "The ground state's Fermi level lies about 0.6 eV above a gap of about 0.4 eV, with 1 electron between them for every 39 atoms.", "The crystal comes out as a metal with its U, which suits insulators: a U favours moments, and an order of charges or orbitals that would open a gap can be missed."]}, "run_times": {"this_property": ["r²SCAN+U single point with electric field gradients, 2 runs (39 atoms, spin-polarised): 5.8 min (128 k-points) and 17 min (250 k-points) on 16 vCPUs (Intel Xeon).", "r²SCAN+U single point (39 atoms, 200 k-points, spin-polarised): 9.0 min on 16 vCPUs (AMD EPYC).", "Together these used 8.3 vCPU-hours."]}}